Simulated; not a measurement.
{"title": "On bare CoO(100), one Co atom takes 2 Cl and then 2 PMe₃", "sort": "ligand addition", "process": "A model of a step in thermal atomic layer etching. Materials and reagents are varied systematically, so this pair needn't be a known or workable etch.", "surface": "bare CoO(100). The reacting atom is one of the top Co atoms, chosen for its low coordination. It starts with 5 O as neighbours.", "notation": "Each energy is that of its equation's right side less the left, so it's negative where energy is released. What isn't in square brackets is a gas. PMe₃ is trimethylphosphine.", "series": [{"series": "On oxides, a metal atom takes 2 Cl and then 2 PMe₃", "what_changes": "the surface", "here": "bare CoO(100)"}, {"series": "On the (100) face of a rock-salt oxide, a metal atom takes 2 Cl and then 2 PMe₃", "what_changes": "the compound", "here": "CoO"}, {"series": "On bare CoO(100), one Co atom takes 2 Cl and then 2 of a neutral base", "what_changes": "the ligand", "here": "PMe₃"}, {"series": "On bare CoO(100), one Co atom takes 2 Cl and then one PMe₃ after another", "what_changes": "their number", "here": 2}], "method": {"slab": "The slab was cut from the crystal, at r²SCAN+rVV10's lattice, as a stoichiometric and nonpolar one whose ending the learned potential PET-MAD chose. Both its sides were relaxed in r²SCAN+rVV10 before its lowest atoms were held. Its ions start in high spin, in an antiferromagnetic order. The searches for lower electronic states keep that order, and no Hubbard U is used. For this record DFT relaxed all but the 32 held atoms of the slab's 128 (Co₆₄O₆₄), in a periodic cell of 11.94 by 12.27 Å at 76° (1.42 nm²) that is 25 Å high.", "dft": "Plane-wave PAW DFT in our DFT code, with a cutoff of 570 eV (around which the plane waves fade out), the Γ point alone, Gaussian smearing of 0.02 eV and a dipole correction. Each gas is one molecule in a box, at the same cutoff. Structures were converged on r²SCAN+rVV10's own forces, to 0.03 eV/Å unless a doubt says otherwise, by our optimiser, in which a learned potential only chooses the next point. Each energy is then a single point with a search for lower electronic states, magnetic ones included. The values in HSE06-D3(BJ), rev-vdW-DF2 and RPBE are such single points on r²SCAN+rVV10's structures, and not those methods' own minima or saddles. RPBE has no dispersion term, so can put a state that dispersion binds, as it does a large adsorbed molecule, far too high.", "search": "Each changed surface was searched with the potential PET-MAD-S 1.6, learned from r²SCAN without spin, with D3(BJ) added, in 480 to 864 relaxations from random starts, short hot dynamics, ligands placed anew, hops of anions and hops of protons. That potential was shown Mg in place of Co, and Zn for the reacting atom, and in a second search Co itself there, for low spin. The lowest forms were then annealed and ranked again by a second learned potential, for further starts. Only forms in which every ligand is whole and bonded to the reacting atom, and no other metal atom has moved by over 1.6 Å, were counted. Those counts include a deeper search, from new starts and with more moves of anions, for the surface with 2 Cl and 1 PMe₃ on its Co atom and 2 H on its O atoms, the surface with 2 Cl and 2 PMe₃ on its Co atom and 2 H on its O atoms and the surface without its Co atom and with 2 H in its place. Some of its starts had the Cl and OH where other ligands' searches had put them. The vacancy was also searched without the limit on moves, which gained 0.1 eV at most. Molecules' shapes and spins were searched with the learned potential OrbMol-v2. DFT relaxed the lowest one or few of each, and its own lowest is given. A lower form may exist.", "crystal": "The bulk crystal is CoO in the space group Fm-3m, relaxed in r²SCAN+rVV10, with a 8×8×8 mesh of k-points. It starts as an antiferromagnet, and its largest moment in μB ends at 2.6 in HSE06-D3(BJ), 2.4 in RPBE, 2.4 in rev-vdW-DF2 and 2.5 in r²SCAN+rVV10."}, "known_errors": ["This sort of step hasn't been checked against measurements on surfaces.", "A search with twice the effort and another seed led DFT to a form of one of the changed surfaces over 0.1 eV lower in 11 of 46 repeated cases (by up to 1.33 eV). Those repeats were made without any deeper search. On halides, slabs with 1.5 to 2.1 times the atoms changed 12 cases' energies by 0.076 eV on average (2.1% of their mean size), and by at most 0.22. VASP, on the same structures and where it found the same total moments, changed 26 cases' energies by 0.035 eV on average (1.3% of their mean size), and by at most 0.18. A finer k-mesh changed 24 cases' energies by 0.007 eV on average (0.2% of their mean size), and by at most 0.08.", "With two or more ligands on the atom, one search alone can miss a far lower form. ", "Molecules and crystals passed our check of the changes between like cases, against measured or tabulated enthalpies, which include the vibrations that these energies lack. r²SCAN+rVV10's mean errors, with their shares of the enthalpies' mean size, were 0.17 eV (5%) for 19 sublimations of halides, 0.10 eV (9%) for 13 gaseous dimers and adducts, 0.31 eV (33%) for 9 gas reactions that each exchange two to four F for Cl (half of it from InF₃ alone) and 0.33 eV (35%) for 4 reactions that form gaseous acetylacetonates. In the first two groups its values mostly lie above the enthalpies. On r²SCAN+rVV10's structures the four shares were 4, 8, 50 and 52% in HSE06-D3(BJ); 11, 10, 39 and 46% in rev-vdW-DF2; 43, 42, 41 and 53% in RPBE; 4, 5, 35 and 24% in ωB97M-V.", "Energies are electronic ones, extrapolated to no smearing, with no zero-point, thermal or entropy terms and no spin–orbit coupling. They hold for this slab and coverage, and the slab's size wasn't varied for this case.", "These are differences between minima. No barrier was calculated, nor any decomposition of the ligands, and each gas is the one written molecule, though some would condense or form larger ones."], "doubts": ["Some of these results are doubtful; see the notes after them."], "values": [{"quantity": "energy to take up the last ligand", "definition": "[the surface with 2 Cl and 1 PMe₃ on its Co atom and 2 H on its O atoms] + PMe₃ → [the surface with 2 Cl and 2 PMe₃ on its Co atom and 2 H on its O atoms]", "eV": {"r²SCAN+rVV10": -0.75, "HSE06-D3(BJ)": -0.71, "rev-vdW-DF2": -0.78, "RPBE": 0.11}, "agreement": "The 3 methods with dispersion agree on the sign, and span 0.07 eV, or 9% of r²SCAN+rVV10's value. RPBE, without dispersion, has the opposite sign to r²SCAN+rVV10."}, {"quantity": "energy for the atom to leave with its ligands", "definition": "[the surface with 2 Cl and 2 PMe₃ on its Co atom and 2 H on its O atoms] → [the surface without its Co atom and with 2 H in its place] + CoCl₂(PMe₃)₂", "eV": {"r²SCAN+rVV10": 2.51, "HSE06-D3(BJ)": 2.48, "rev-vdW-DF2": 2.35, "RPBE": -0.12}, "agreement": "The 3 methods with dispersion agree on the sign, and span 0.16 eV, or 6% of r²SCAN+rVV10's value. RPBE, without dispersion, has the opposite sign to r²SCAN+rVV10."}, {"quantity": "energy of the whole removal from this site", "definition": "[the starting surface] + 2 HCl + 2 PMe₃ → [the surface without its Co atom and with 2 H in its place] + CoCl₂(PMe₃)₂", "eV": {"r²SCAN+rVV10": -2.94, "HSE06-D3(BJ)": -2.54, "rev-vdW-DF2": -3.4, "RPBE": -2.79}, "agreement": "The 3 methods with dispersion agree on the sign, and span 0.86 eV, or 29% of r²SCAN+rVV10's value. RPBE, without dispersion, has the same sign as r²SCAN+rVV10."}, {"quantity": "energy of the whole removal from the bulk crystal", "definition": "[one Co atom's share of the bulk crystal] + 2 HCl + 2 PMe₃ → CoCl₂(PMe₃)₂ + H₂O", "eV": {"r²SCAN+rVV10": -2.28, "HSE06-D3(BJ)": -2.24, "rev-vdW-DF2": -2.4, "RPBE": -2.6}, "agreement": "The 3 methods with dispersion agree on the sign, and span 0.16 eV, or 7% of r²SCAN+rVV10's value. RPBE, without dispersion, has the same sign as r²SCAN+rVV10."}], "notes": ["With 2 Cl and 2 PMe₃, a form with a ligand on a neighbouring atom may lie lower.", "With 2 Cl and 2 PMe₃, the Co atom has moved 3.2 Å from its site, and is already partly removed.", "For CoCl₂(PMe₃)₂, a form whose total moment is 2 μB smaller lies only 0.07 eV higher in r²SCAN+rVV10. The other methods didn't calculate it.", "In rev-vdW-DF2 a slab has next to no gap where r²SCAN+rVV10 gives it one, so those values are less sure.", "HSE06-D3(BJ)'s values are less sure, since the program warned of the starting surface, the surface with 2 Cl and 1 PMe₃ on its Co atom and 2 H on its O atoms, the surface with 2 Cl and 2 PMe₃ on its Co atom and 2 H on its O atoms and the surface without its Co atom and with 2 H in its place (dispersion reference change).", "D3's coefficients for Co switch near these structures, by a step of about 0.08 eV for each such atom, so HSE06-D3(BJ)'s values, and any that build on them, are less sure."], "states": {"about": "All of these are r²SCAN+rVV10's, unless a key names another method. An atom's number is its place in the cell, and a bonded neighbour is any atom within about 1.3 times the sum of the covalent radii. Atoms' moments are Hirshfeld's. A slab's gap and edges are those of the whole thin slab at its k-points, surface states and underside included, so they aren't the material's own. Where a molecule has no bound empty level, its LUMO is a state of its box. The dipole is the whole cell's, and is positive where its positive end is on top. Numbers differ from state to state. Positions are those of the reacting atom, its ligands and their bonded neighbours, or of the atoms around a vacancy, with the vacuum along +z.", "each": [{"state": "the starting surface", "formula": "Co₆₄O₆₄", "bonded_neighbours_Å": {"Co55": "O103 2.09, O106 2.09, O81 2.10, O108 2.12, O105 2.12"}, "bonds_that_tie_it_to_the_surface_Å": {"Co55": [2.09, 2.09, 2.1, 2.12, 2.12]}, "bader_charges_e": {"Co55": 1.3}, "moments_muB": {"cell": 0.0, "Co55": 2.58, "sizes on the other Co": "2.53 to 2.58"}, "gap_eV": {"r²SCAN+rVV10": 1.05, "HSE06-D3(BJ)": 3.11}, "band_edges_from_the_vacuum_eV": {"r²SCAN+rVV10": {"highest_filled": -4.02, "lowest_empty": -2.96}, "HSE06-D3(BJ)": {"highest_filled": -5.07, "lowest_empty": -1.96}}, "dipole_e_Å": -0.01, "positions_Å": "Co55 2.99 6.04 12.30; O81 2.99 5.98 10.21; O103 1.49 7.51 12.33; O105 1.49 4.53 12.33; O106 4.48 7.51 12.33; O108 4.48 4.53 12.33"}, {"state": "the surface with 2 Cl and 1 PMe₃ on its Co atom and 2 H on its O atoms", "formula": "Co₆₄PC₃H₁₁O₆₄Cl₂", "other_starts_relaxed_by_dft_lie_higher_by_eV": [0.0, 0.05, 0.05, 0.05], "bonded_neighbours_Å": {"Co55": "O103 2.02, O105 2.04, P132 2.30, Cl145 2.56, Cl129 2.56", "H130": "O108 0.98", "H131": "O106 0.98"}, "bonds_that_tie_it_to_the_surface_Å": {"Co55": [2.02, 2.04]}, "ligands'_bonds_to_metal_atoms_Å": ["Cl: Cl129–Co55 2.56, Cl129–Co62 2.43", "PMe₃: P132–Co55 2.30", "Cl: Cl145–Co55 2.56, Cl145–Co56 2.43"], "rise_from_its_starting_place_Å": 1.28, "bader_charges_e": {"Co55": 1.01, "Cl129": -0.69, "P132": 1.74, "Cl145": -0.69, "sum over the ligands": -1.19}, "moments_muB": {"cell": 0.0, "Co55": 2.38, "sizes on the other Co": "2.52 to 2.60"}, "gap_eV": {"r²SCAN+rVV10": 0.8, "HSE06-D3(BJ)": 2.92}, "dipole_e_Å": 0.01}, {"state": "the surface with 2 Cl and 2 PMe₃ on its Co atom and 2 H on its O atoms", "formula": "Co₆₄P₂C₆H₂₀O₆₄Cl₂", "other_starts_relaxed_by_dft_lie_higher_by_eV": [0.03, 0.11, 0.14, 0.54, 0.64, 0.74], "bonded_neighbours_Å": {"Co55": "O106 1.91, P132 2.35, P145 2.37, Cl158 2.40", "H129": "O108 0.97", "H131": "O103 0.97"}, "bonds_that_tie_it_to_the_surface_Å": {"Co55": [1.91]}, "ligands'_bonds_to_metal_atoms_Å": ["Cl: Cl130–Co55 2.67, Cl130–Co56 2.31", "PMe₃: P132–Co55 2.35", "PMe₃: P145–Co55 2.37", "Cl: Cl158–Co55 2.40, Cl158–Co60 2.42"], "rise_from_its_starting_place_Å": 2.17, "bader_charges_e": {"Co55": 0.91, "Cl130": -0.69, "P132": 1.7, "P145": 1.7, "Cl158": -0.68, "sum over the ligands": -1.08}, "moments_muB": {"cell": 0.0, "Co55": 2.31, "sizes on the other Co": "2.47 to 2.59"}, "gap_eV": {"r²SCAN+rVV10": 0.65, "HSE06-D3(BJ)": 2.48}, "band_edges_from_the_vacuum_eV": {"r²SCAN+rVV10": {"highest_filled": -3.33, "lowest_empty": -2.68}, "HSE06-D3(BJ)": {"highest_filled": -4.22, "lowest_empty": -1.74}}, "dipole_e_Å": 0.52, "positions_Å": "Co55 4.97 7.33 14.48; Co56 3.02 9.25 12.41; Co60 6.32 6.11 12.53; O103 1.21 7.46 12.39; O106 4.83 7.49 12.58; O108 4.38 4.25 12.46; H129 4.18 5.04 12.98; Cl130 2.80 8.86 14.67; H131 1.84 7.36 13.12; P132 6.04 9.01 15.72; C133 5.40 10.72 15.71; C134 6.11 8.65 17.51; C135 7.82 9.27 15.36; H136 4.42 10.75 16.18; H137 5.27 11.05 14.68; H138 6.09 11.39 16.23; H139 6.70 9.40 18.03; H140 6.56 7.66 17.66; H141 5.10 8.64 17.92; H142 8.30 9.83 16.16; H143 7.90 9.83 14.43; H144 8.31 8.30 15.24; P145 3.60 5.89 15.77; C146 4.17 4.16 15.97; C147 3.38 6.40 17.51; C148 1.87 5.62 15.26; H149 5.17 4.16 16.40; H150 3.48 3.61 16.60; H151 4.23 3.68 14.99; H152 2.96 7.41 17.53; H153 4.34 6.40 18.02; H154 2.69 5.72 18.02; H155 1.38 4.93 15.95; H156 1.34 6.58 15.27; H157 1.82 5.20 14.25; Cl158 6.86 5.89 14.88"}, {"state": "PMe₃", "formula": "PC₃H₉", "bader_charges_e": {"P1": 1.6}}, {"state": "the surface without its Co atom and with 2 H in its place", "formula": "Co₆₃H₂O₆₄", "other_starts_relaxed_by_dft_lie_higher_by_eV": [0.19], "bonded_neighbours_Å": {"H128": "O105 0.97", "H129": "O104 0.97", "O105": "H128 0.97, Co59 2.07, Co49 2.09, Co25 2.14", "O80": "Co27 2.03, Co23 2.03, Co25 2.05, Co47 2.07, Co14 2.07", "O104": "H129 0.97, Co61 2.03, Co54 2.04, Co27 2.22", "O102": "Co52 2.01, Co55 2.03, Co50 2.05, Co14 2.11", "O107": "Co60 1.94, Co61 2.02, Co59 2.02, Co47 2.08", "Co55": "O102 2.03, O78 2.03, O99 2.03, O96 2.07", "Co61": "O111 2.00, O107 2.02, O104 2.03, O84 2.10", "Co50": "O103 2.00, O73 2.02, O98 2.05, O102 2.05"}, "moments_muB": {"cell": -3.0, "sizes on the other Co": "2.52 to 2.58"}, "gap_eV": {"r²SCAN+rVV10": 1.03, "HSE06-D3(BJ)": 3.08}, "dipole_e_Å": 0.06, "positions_Å": "Co50 -0.12 6.24 12.24; Co55 2.77 9.10 12.23; Co61 3.20 2.97 12.32; O80 2.99 5.97 10.12; O102 1.33 7.68 12.38; O104 1.61 4.23 12.49; O105 4.66 7.39 12.37; O107 4.70 4.32 12.35; H128 3.91 7.10 12.92; H129 1.80 4.95 13.10"}, {"state": "CoCl₂(PMe₃)₂", "formula": "CoP₂C₆H₁₈Cl₂", "other_starts_relaxed_by_dft_lie_higher_by_eV": [0.07], "bonded_neighbours_Å": {"Co1": "Cl2 2.20, Cl3 2.20, P4 2.28, P17 2.28"}, "bader_charges_e": {"Co1": 0.9, "Cl2": -0.67, "Cl3": -0.67, "P4": 1.76, "P17": 1.76}, "moments_muB": {"molecule": 3.0, "Co1": 2.42, "Cl2": 0.18, "Cl3": 0.18}, "homo_lumo_gap_eV": {"r²SCAN+rVV10": 1.77, "HSE06-D3(BJ)": 3.93}, "positions_Å": "Co1 8.12 10.51 9.55; Cl2 6.37 10.09 8.28; Cl3 8.00 11.04 11.68; P4 9.24 8.53 9.57; C5 8.18 7.31 10.41; C6 9.62 7.74 7.97; C7 10.80 8.44 10.50; H8 8.66 6.33 10.46; H9 7.24 7.24 9.86; H10 7.96 7.67 11.41; H11 10.01 6.73 8.11; H12 10.35 8.34 7.43; H13 8.70 7.71 7.38; H14 11.56 9.06 10.01; H15 10.63 8.85 11.50; H16 11.17 7.42 10.58; P17 9.00 12.39 8.60; C18 7.79 13.73 8.81; C19 10.52 13.08 9.33; C20 9.32 12.37 6.81; H21 7.59 13.86 9.87; H22 6.85 13.43 8.32; H23 8.14 14.66 8.37; H24 10.76 14.05 8.91; H25 10.37 13.17 10.41; H26 11.35 12.40 9.16; H27 10.13 11.68 6.59; H28 9.59 13.36 6.44; H29 8.42 12.02 6.30"}, {"state": "HCl", "formula": "HCl", "bonded_neighbours_Å": {"H1": "Cl2 1.28"}, "bader_charges_e": {"H1": 0.29, "Cl2": -0.29}}, {"state": "H₂O", "formula": "H₂O", "bonded_neighbours_Å": {"H1": "O2 0.96"}, "bader_charges_e": {"H1": 0.57, "O2": -1.14}}]}, "notes_on_the_results": {"doubts": ["In the surface with 2 Cl and 1 PMe₃ on its Co atom and 2 H on its O atoms two Co atoms are only 2.35 Å apart, against 2.93 at the start, so they may have bonded.", "The relaxation of the surface without its Co atom and with 2 H in its place ran out of steps, with a largest force of 0.04 eV/Å."]}, "run_times": ["r²SCAN+rVV10 relaxation in our DFT code, with the learned potential PET-MAD choosing the steps, 22 runs (128 to 158 atoms): 1,036 to 7,988 s each on 16 vCPUs (AMD EPYC, Intel Xeon).", "r²SCAN+rVV10 single point in our DFT code, with a search for lower electronic states, 19 runs (128 to 158 atoms): 737 to 9,924 s each on 16 vCPUs (AMD EPYC, Intel Xeon, Intel Xeon 6975P-C, Intel Xeon Platinum 8259CL).", "search for low forms with the learned potential PET-MAD and D3(BJ), 24 runs (129 to 158 atoms): 798 to 3,541 s each on 16 vCPUs (AMD EPYC, Intel Xeon).", "search for low forms with the learned potential PET-MAD and D3(BJ) (128 atoms): 2,340 s on 32 vCPUs (AMD EPYC).", "rev-vdW-DF2 single point in our DFT code, with a search for lower electronic states, 5 runs (128 to 158 atoms): 273 to 742 s each on 16 vCPUs (AMD EPYC, Intel Xeon, Intel Xeon 6975P-C).", "RPBE single point in our DFT code, with a search for lower electronic states, 5 runs (128 to 158 atoms): 714 to 1,339 s each on 16 vCPUs (AMD EPYC, Intel Xeon 6975P-C).", "HSE06-D3(BJ) single point in our DFT code, with a search for lower electronic states (128 atoms): 78 s on one H200.", "anneals by molecular dynamics, and relaxations with a learned potential, and not DFT, 4 runs (129 to 158 atoms): 81 to 148 s each on one shared H100.", "HSE06-D3(BJ) single point in our DFT code, with a search for lower electronic states, 2 runs (145 to 158 atoms): 159 to 199 s each on one H100.", "search for a molecule's low forms with the learned potential OrbMol-v2, 4 runs (2 to 29 atoms): 8 to 88 s each on 8 vCPUs (AMD EPYC, Intel Xeon).", "r²SCAN+rVV10 relaxation of a molecule in our DFT code, with the learned potential OrbMol-v2 choosing the steps, 5 runs (2 to 29 atoms): 13 to 267 s each on 16 vCPUs (AMD EPYC).", "r²SCAN+rVV10 single point of a molecule in our DFT code, with a search for lower electronic states, 3 runs (2 to 13 atoms): 32 to 38 s each on 8 vCPUs (AMD EPYC).", "rev-vdW-DF2 single point of a molecule in our DFT code, with a search for lower electronic states, 3 runs (2 to 13 atoms): 18 to 22 s each on 8 vCPUs (AMD EPYC).", "RPBE single point of a molecule in our DFT code, with a search for lower electronic states, 3 runs (2 to 13 atoms): 9 to 13 s each on 8 vCPUs (AMD EPYC).", "HSE06-D3(BJ) single point of a molecule in our DFT code, with a search for lower electronic states, 3 runs (2 to 13 atoms): 17 to 32 s each on 8 vCPUs (AMD EPYC).", "ωB97M-V single point of a molecule in our DFT code, with a search for lower electronic states, 3 runs (2 to 13 atoms): 60 to 83 s each on 8 vCPUs (AMD EPYC).", "HSE06-D3(BJ) single point in our DFT code, with a search for lower electronic states, 2 runs (129 atoms): 5,246 to 6,693 s each on 16 vCPUs (AMD EPYC).", "r²SCAN+rVV10 single point of a molecule in our DFT code, with a search for lower electronic states, 2 runs (29 atoms): 99 to 150 s each on 16 vCPUs (AMD EPYC).", "rev-vdW-DF2 single point of a molecule in our DFT code, with a search for lower electronic states (29 atoms): 48 s on 16 vCPUs (AMD EPYC).", "RPBE single point of a molecule in our DFT code, with a search for lower electronic states (29 atoms): 28 s on 16 vCPUs (AMD EPYC).", "HSE06-D3(BJ) single point of a molecule in our DFT code, with a search for lower electronic states (29 atoms): 15 s on one H100.", "ωB97M-V single point of a molecule in our DFT code, with a search for lower electronic states (29 atoms): 45 s on one H200.", "r²SCAN+rVV10 single point of the bulk crystal in our DFT code, with a search for lower electronic states (4 atoms): 20 s on 16 vCPUs (AMD EPYC).", "rev-vdW-DF2 single point of the bulk crystal in our DFT code, with a search for lower electronic states (4 atoms): 9 s on 16 vCPUs (AMD EPYC).", "RPBE single point of the bulk crystal in our DFT code, with a search for lower electronic states (4 atoms): 10 s on 16 vCPUs (AMD EPYC).", "HSE06-D3(BJ) single point of the bulk crystal in our DFT code, with a search for lower electronic states (4 atoms): 21 s on one H200."]}